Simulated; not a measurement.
{"formula": "Ba4AuS3", "space_group": "Pmmm", "property": "band gap", "method": {"name": "HSE06, without phonons or spin–orbit coupling", "program": "dft", "known_error": "In our tests HSE06 left no gap in two magnets that are measured to have one of about 1 eV or more."}, "notes": ["The calculation keeps the crystal's symmetry, so it could miss a gap that needs orbitals or charges to order, or atoms to pair."], "caution": "Some of these results are doubtful; see the notes after them.", "structure": {"cell": {"a": 4.501, "b": 6.414, "c": 9.268}, "sites": [["Ba", "1a", 0, 0, 0], ["Ba", "1c", 0, 0, 0.5], ["Ba", "2t", 0.5, 0.5, 0.2619], ["Au", "1e", 0, 0.5, 0], ["S", "1g", 0, 0.5, 0.5], ["S", "2s", 0.5, 0, 0.2532]], "relaxed_in": "r²SCAN+rVV10", "starting_structure": "a calculated one from the Open Quantum Materials Database"}, "values": {"band_gap_eV": 0.0}, "ground_state": {"method": "r²SCAN+rVV10", "program": "dft", "energy_above_hull_meV_per_atom": 90, "band_gap_eV": 0.0, "band_gap_with_spin_orbit_eV": 0.0, "magnetic_order": "ferromagnetic", "kind_of_order_is_decided_in_this_method": false}, "notes_on_the_results": {"notes": ["Neither spin has a gap at the Fermi level in HSE06.", "HSE06's run for the gap ends with other moments than the ground state's: the net moment per formula unit goes from 0.36 to 0.70 μB.", "The remaining notes are on the crystal's structure and ground state.", "The magnetic order is undecided, since no order with opposed spins was tried. DFT often gives a metal weak moments that the real one lacks, so this one's may not be real.", "Spin–orbit coupling takes the ground state's density of states at the Fermi level from 0.51 to 0.37 per eV per atom."]}, "run_times": {"this_property": ["HSE06 single point with band energies (8 atoms, 72 k-points, bands at 11 k-points, spin-polarised): 1.9 min on 16 vCPUs (Intel Xeon)."]}}